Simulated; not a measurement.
{"formula": "Tl4BiCl7", "space_group": "C2/m", "property": "band gap", "method": {"name": "HSE06, without phonons or spin–orbit coupling, but for the values that name the coupling", "program": "dft", "known_error": "In our tests on ten halides of Tl or Pb, HSE06 without spin–orbit coupling missed the measured gap by 0.3 eV on average, either way."}, "notes": ["HSE06's band edges were sought on its k-mesh, at points where the ground state's bands lie at or near their edges, and where its own levels pointed to a narrower gap. So a place that symmetry doesn't fix is usually taken from those bands, and is only rough.", "The change that spin–orbit coupling makes to the gap is from HSE06 made self-consistent with it.", "In our tests on five halides of Tl or Pb, HSE06's gap with the coupling was 0.4 to 1.0 eV narrower than the measured one.", "Coordinates of k are in the reciprocal axes of the conventional cell."], "structure": {"cell": {"a": 19.53, "b": 5.357, "c": 7.191, "beta": 103.87}, "sites": [["Tl", "4i", 0.2983, 0, 0.7816], ["Tl", "4i", 0.4166, 0, 0.3668], ["Bi", "2a", 0, 0, 0], ["Cl", "2b", 0, 0.5, 0], ["Cl", "4i", 0.0765, 0, 0.3634], ["Cl", "4i", 0.124, 0, 0.8915], ["Cl", "4i", 0.2719, 0, 0.3449]], "relaxed_in": "r²SCAN+rVV10", "starting_structure": "a calculated one from the Alexandria database"}, "values": {"band_gap_eV": 2.48, "gap_type": "indirect, but nearly direct", "valence_top_at": "near k = (0, 0.44, 0)", "conduction_bottom_at": "zone-boundary point k = (0.5, 0.5, −0.5)", "least_direct_gap_eV": 2.51, "least_direct_gap_at": "near k = (0, 0.5, 0)", "band_gap_with_spin_orbit_eV": 1.94, "gap_type_with_spin_orbit": "indirect", "least_direct_gap_with_spin_orbit_eV": 1.98}, "ground_state": {"method": "r²SCAN+rVV10", "program": "dft", "energy_above_hull_meV_per_atom": 64, "band_gap_eV": 2.09, "band_gap_with_spin_orbit_eV": 1.57, "magnetic_order": "none"}, "run_times": {"this_property": ["HSE06 single point with band energies, 2 runs (12 atoms): 9 s (15 k-points, bands at 3 k-points) and 14 s (36 k-points, bands at 7 k-points) on 16 vCPUs (AMD EPYC).", "HSE06+SOC single point with band energies (12 atoms, 15 k-points, bands at 3 k-points): 51 s on 16 vCPUs (AMD EPYC).", "Together these used 20 vCPU-minutes."]}}